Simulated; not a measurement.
{"formula": "Li2Be2S3", "space_group": "C2/c", "property": "effective masses", "method": {"name": "r²SCAN without spin–orbit coupling or phonons, as the bare bands' conductivity masses, averaged over each edge's carriers at 300 K", "program": "The DFT code and BoltzTraP2 26.3.1", "known_error": "In our tests against HSE06 with spin–orbit coupling, r²SCAN's mean masses were 8% off for the electrons of 12 semiconductors and 13% off for the holes of nine, which were mostly too light."}, "notes": ["A carrier's mass is the harmonic mean over directions.", "The distance to the next band is the least at one k-point, among the states within 0.1 eV of the edge.", "Coordinates of k are in the reciprocal axes of the conventional cell.", "The remaining notes are on the crystal's structure and ground state.", "The gap in r²SCAN is typically 20 to 30% too narrow, by our tests."], "structure": {"cell": {"a": 13.329, "b": 11.431, "c": 6.094, "beta": 116.98}, "sites": [["Li", "4e", 0, 0.0707, 0.25], ["Li", "4e", 0, 0.779, 0.25], ["Li", "8f", 0.0984, 0.4166, 0.6527], ["Be", "8f", 0.1862, 0.2363, 0.266], ["Be", "8f", 0.2112, 0.079, 0.7926], ["S", "8f", 0.1164, 0.3853, 0.0589], ["S", "8f", 0.1375, 0.222, 0.5512], ["S", "8f", 0.1506, 0.076, 0.0657]], "relaxed_in": "r²SCAN", "starting_structure": "a calculated one from the Alexandria database"}, "values": {"electron_mass_mₑ": 0.71, "electron_masses_by_direction_mₑ": {"at 13° from c": 0.44, "along b": 0.82, "at 13° from the normal to the bc plane": 1.3}, "electron_density_of_states_mass_mₑ": 1.4, "effective_density_of_conduction_states_at_300_K_per_cm3": 4.2e+19, "conduction_bottom_at": "zone-boundary point k = (0.5, 0.5, −0.5)", "distance_to_the_next_conduction_band_eV": 0.24, "hole_mass_mₑ": 0.94, "hole_masses_by_direction_mₑ": {"at 3° from c": 0.44, "along b": 1.8, "at 3° from the normal to the bc plane": 2.9}, "hole_density_of_states_mass_mₑ": 1.2, "effective_density_of_valence_states_at_300_K_per_cm3": 3.4e+19, "valence_top_at": "Γ", "distance_to_the_next_valence_band_eV": 0.13}, "ground_state": {"method": "r²SCAN", "program": "dft", "energy_above_hull_meV_per_atom": 52, "magnetic_order": "none"}, "run_times": {"this_property": ["r²SCAN single point with band energies, 6 runs (28 atoms, 24 k-points): from 10 s (bands at 39 k-points) to 44 s (bands at 320 k-points) on 16 vCPUs, summing to 2.1 min.", "BoltzTraP2, band interpolation and Boltzmann transport (28 atoms, 5 bands, 798 irreducible k-points): 21 s on 4 vCPUs (Intel Xeon).", "Together these used 36 vCPU-minutes."]}}